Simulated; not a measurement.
{"formula": "U4Ru7Ge6", "space_group": "Im-3m", "property": "plasma frequency and Fermi velocity", "method": {"name": "r²SCAN", "program": "The DFT code and BoltzTraP2 26.3.1", "known_error": "In our tests on 28 metals, its plasma frequencies missed the measured ones by 13% in the median and were mostly too high, most of all in the magnets Fe and FeSn, at 1.7 and 2.6 times the measured."}, "notes": ["BoltzTraP2 interpolated the bands from 35 irreducible k-points. The sums over the Fermi surface are at 300 K, without spin–orbit coupling. The plasma frequency is Drude's, unscreened. All electrons are taken to have one mean free path λ, which isn't calculated. Correlations that make electrons heavier are left out.", "In reality an actinide's 5f bands are much changed by spin–orbit coupling and by correlation, which are left out, so these figures are only a rough guide wherever those bands reach the Fermi level.", "These are the figures of the magnetic order that is given, and can change much with that order.", "The remaining notes are on the crystal's structure and ground state.", "A partly filled 5f shell has several states in r²SCAN, and a calculation can end in one that is up to 0.1 eV per atom above the lowest, with another gap and another ranking of the magnetic orders. In our tests, r²SCAN's volumes for metals with moments on uranium ran from 4% too small to 7% too large.", "DFT can miss strong correlation in the 5f bands of uranium, so the real states at the Fermi level may be quite different.", "r²SCAN can give a metal moments that are too large, or that the real one lacks, and can choose the wrong order."], "caution": "The crystal's structure or ground state is in some doubt; see the notes after the results.", "structure": {"cell": {"a": 8.338}, "sites": [["U", "8c", 0.25, 0.25, 0.25], ["Ru", "2a", 0, 0, 0], ["Ru", "12d", 0.25, 0, 0.5], ["Ge", "12e", 0.313, 0, 0]], "relaxed_in": "r²SCAN", "starting_structure": "a calculated one from the Open Quantum Materials Database"}, "values": {"plasma_frequency_eV": 2.34, "rms_fermi_velocity_1e5_m_per_s": 1.77, "resistivity_times_mean_free_path_1e-16_ohm_m2": 20.7, "spin_polarisation_of_current_percent": -46}, "ground_state": {"method": "r²SCAN", "program": "dft", "energy_above_hull_meV_per_atom": 0, "magnetic_order": "ferromagnetic"}, "notes_on_the_results": {"notes": ["The mean plasma frequency is 1.22 eV for the majority spin and 1.99 eV for the minority spin, which add in squares. In these sums the two spins have 0.92 and 0.22 states per eV and atom, with root-mean-square velocities of 1.03 and 3.44 × 10⁵ m/s. With one relaxation time, the current's spin polarisation is 46%, in favour of the minority spin.", "The remaining notes are on the crystal's structure and ground state.", "The ground state's moments on uranium are the spins alone, without the orbital moments that spin–orbit coupling brings. The real moments on uranium, and their order, may be quite different, and in many such metals they vanish."]}, "run_times": {"this_property": ["r²SCAN single point with band energies, 3 runs (17 atoms, 7×7×7 k-mesh, spin-polarised): from 19 s (bands at 20 k-points) to 97 s (bands at 320 k-points) on 16 vCPUs (AMD EPYC), summing to 2.3 min.", "BoltzTraP2, band interpolation and Boltzmann transport, 2 runs (17 atoms, 23 bands): 7 s (35 irreducible k-points) and 8 s (20 irreducible k-points) on 4 vCPUs (AMD EPYC).", "Together these used 38 vCPU-minutes."]}}